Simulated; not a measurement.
{"formula": "Pb8Cd(BO3)6", "space_group": "R-3", "property": "Bader charges", "method": {"name": "r²SCAN, with Bader's analysis of the density", "program": "our DFT code", "known_error": "In our tests on over 100 crystals, our DFT code's and VASP's mean charges of an element differed by 0.01 e in the median, and by about 0.3 e at most, in perchlorates, where our DFT code's match a calculation with all the electrons."}, "notes": ["Sites are numbered by element in the order of the structure's list, and are given only where an element's atoms differ by 0.05 e or more.", "A Bader charge is not an oxidation state: in a salt it's usually smaller, and in an alloy it also counts how the atoms share the space.", "Our own script averages the atoms' charges, and gives any maximum of the density on a bond between two like atoms of a non-metal or metalloid to those atoms.", "The values leave out spin–orbit coupling.", "The remaining notes are on the crystal's structure and ground state.", "The gap in r²SCAN is typically 20 to 30% too narrow, by our tests.", "With spin–orbit coupling a gap in r²SCAN is usually too narrow, so it needn't be nearer the real one than the gap without."], "values": {"mean_charges_e": {"Pb": 1.4, "Cd": 1.4, "B": 2.4, "O": -1.5}, "charges_of_unlike_sites_e": {"Pb1": 1.47, "Pb2": 1.38}, "mean_basin_volumes_Å3": {"Pb": 26.1, "Cd": 14.1, "B": 1.6, "O": 15.3}}, "structure": {"cell": {"a": 9.663, "c": 18.884}, "sites": [["Pb", "6c", 0, 0, 0.1901], ["Pb", "18f", 0.0299, 0.2713, 0.5827], ["Cd", "3a", 0, 0, 0], ["B", "18f", 0.0132, 0.6031, 0.5694], ["O", "18f", 0.0018, 0.4025, 0.1317], ["O", "18f", 0.0323, 0.1953, 0.0778], ["O", "18f", 0.0672, 0.5581, 0.4155]], "relaxed_in": "r²SCAN", "starting_structure": "a calculated one from the Materials Cloud three-dimensional crystals database, as copied in the data set Massive Atomic Diversity"}, "ground_state": {"method": "r²SCAN", "program": "our DFT code", "energy_above_hull_meV_per_atom": 1, "magnetic_order": "none"}, "run_times": {"this_property": ["Our DFT code, r²SCAN single point with Bader charges (33 atoms, 80 k-points): 21 s on 16 vCPUs (AMD EPYC)."]}}